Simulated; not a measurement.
{"molecule": "EtCp", "what": "The cross section and rate for the ionisation of ethylcyclopentadienyl radical by electrons, with its polarisability, in the gas", "formula": "C7H9", "smiles": "CCC1=CC=C[CH]1", "about": "Each species is calculated as one molecule in vacuum, in its lowest form found. Molecules are chosen to fill series, and some have never been made.", "method": {"structure": "The lowest form found of the neutral, a doublet, from starts that the learned potential OrbMol-v2 proposed. It was relaxed in ωB97X-D3(BJ), in PySCF.", "cross_section": "The binary-encounter-Bethe (BEB) model of Kim and Rudd (Phys. Rev. A 50, 3954), a formula with no fitted constant, on the binding and kinetic energies of Hartree–Fock orbitals from PySCF 2.15.1. Those are in def2-TZVP. The level with the largest share (72%) of the orbital that ωB97X-D3(BJ)'s ion lacks is moved to ωB97M-V's vertical ionisation energy, as is any that lies above that, and the others keep Hartree–Fock's energies, which are often too deep. The rates depend strongly on those levels, so they're rougher than the peak. It's the total over all the ions that a collision gives, but leaves out excitation followed by autoionisation. Orbitals of like energies are listed together.", "on_G₀W₀'s_levels": "The same sum, on ωB97X-D3(BJ)'s orbitals in that basis, with their binding energies from PySCF's G₀W₀ (density-fitted, by analytic continuation), and with no level moved. Each estimates a band of the photoelectron spectrum, without spin–orbit coupling, though beyond about 20 eV a real band often breaks up into satellites. Levels that DFT puts deeper than 40 eV only keep DFT's energies, and are marked so. A level's make-up is Löwdin's, in the free atoms' orbitals. Each spin has levels of its own, which only roughly stand for the ion's multiplets.", "dipole_and_polarisability": "ωB97M-V without its VV10 term, in PySCF, with all electrons in x2c-TZVPPall and diffuse functions. The polarisability is the electronic part alone, from the dipole in small static fields."}, "checks_against_measurements": ["On 13 measured peak cross sections of main-group molecules (etchants, CO2 and halides of Si, Ga, Ge and Sn), BEB on Hartree–Fock's levels is off by a mean of 1.54 Å² (20.6%), and it misses the limits that were set beforehand (20% in values, 50% in their differences, and 85% of those with the right sign). Its mean signed error is -9.8%, and its largest is 3.71 Å². Its differences between related molecules are 38% off, and 10 of the 11 that are clearly not zero have the right sign. On those 13, BEB on G₀W₀'s levels is off by 22.7%, and misses the limits too. On 7 more (alcohols, oxides of nitrogen and C2H2), which are too few to judge, the two are off by 12.5% and 20.6%, or 16.1% and 19.5% with a rough value for SiMe4.", "The rates, and the cross sections away from the peak, aren't checked.", "On 240 measured photoelectron bands up to 20 eV, of 50 small closed-shell molecules with no metal (matched in order), G₀W₀ is off by a mean of 0.24 eV (1.6%) and at most 1.0 eV, which passes the limit of 3% that was set beforehand. On 58 measured first bands of closed shells, many with heavy atoms, G₀W₀ is off by a mean of 0.15 eV (1.3%) and at most 0.5 eV, which passes the limit of 3% that was set beforehand. Radicals' aren't checked.", "On 16 measured polarisabilities (of hydrides, halides, three metallocenes and OsO4), ωB97M-V is off by a mean of 0.31 Å³ (3.6%), which passes the limit of 6% that was set beforehand, as do its trends. It had no case like this one, so this counts as unchecked."], "doubts": ["Some of these results are doubtful; see the notes after them."], "vertical_ionisation_energy_eV": {"ωB97M-V": 7.88, "PBE0-D3(BJ)": 7.88, "r²SCAN-D4": 7.84, "B2GP-PLYP-D3(BJ)": 8.01, "CCSD(T)": 8.08}, "Hartree–Fock_orbitals_[binding_eV,kinetic_eV,electrons]": [[8.2, 29.7, 1], [8.6, 29.6, 1], [9.0, 32.4, 1, "moved to the ionisation energy"], [12.0, 24.9, 1], [13.1, 36.9, 3], [13.4, 27.3, 2], [13.4, 36.0, 1], [14.1, 36.4, 2], [14.4, 25.9, 1], [14.9, 33.7, 4], [15.7, 31.0, 2], [16.5, 23.9, 1], [16.9, 23.6, 1], [18.3, 30.3, 2], [19.3, 32.9, 2], [20.0, 35.2, 2], [22.8, 36.4, 2], [24.8, 38.7, 1], [25.9, 41.5, 3], [28.5, 36.4, 2], [31.4, 38.5, 2], [305.5, 435.9, 14]], "BEB_cross_section_Å²": {"8 eV": 0.0129, "10 eV": 0.608, "12 eV": 1.24, "15 eV": 2.57, "20 eV": 5.85, "30 eV": 10.9, "50 eV": 15.2, "70 eV": 16.1, "100 eV": 15.6, "200 eV": 12.4, "500 eV": 7.22, "1000 eV": 4.37}, "its_peak": {"eV": 74, "Å²": 16.1}, "BEB_rate_coefficient_for_Maxwellian_electrons_m³_per_s": {"kT = 2 eV": {"value": 6.9e-16, "with_the_methods'_highest_and_lowest_ionisation_energies": [6.6e-16, 7e-16]}, "kT = 3 eV": {"value": 4.2e-15, "with_the_methods'_highest_and_lowest_ionisation_energies": [4.1e-15, 4.3e-15]}, "kT = 5 eV": {"value": 2.3e-14, "with_the_methods'_highest_and_lowest_ionisation_energies": [2.3e-14, 2.3e-14]}, "kT = 10 eV": {"value": 1.1e-13, "with_the_methods'_highest_and_lowest_ionisation_energies": [1.1e-13, 1.1e-13]}}, "on_G₀W₀'s_levels": {"G₀W₀_levels_[binding_eV,kinetic_eV,electrons,make-up]": [[8.2, 32.1, 2, "96% C 2p"], [8.4, 31.5, 1, "99% C 2p"], [11.7, 26.7, 1, "81% C 2p"], [12.3, 37.9, 3, "78% C 2p"], [12.5, 28.2, 1, "63% C 2p, 35% H 1s"], [12.5, 36.7, 1, "72% C 2p, 25% H 1s"], [12.9, 37.1, 2, "78% C 2p"], [13.0, 26.8, 2, "74% C 2p, 22% H 1s"], [13.7, 34.9, 3, "72% C 2p, 25% H 1s"], [13.9, 33.4, 1, "73% C 2p, 23% H 1s"], [14.6, 31.8, 2, "68% C 2p, 25% H 1s"], [15.7, 24.2, 2, "68% C 2p, 26% H 1s"], [16.7, 32.1, 2, "63% C 2p, 22% H 1s"], [17.4, 32.2, 2, "54% C 2p, 26% H 1s"], [17.9, 35.9, 2, "52% C 2p, 24% C 2s"], [20.4, 37.4, 2, "38% C 2s, 33% C 2p"], [22.2, 41.3, 3, "53% C 2s, 29% C 2p"], [22.5, 42.3, 1, "55% C 2s, 30% C 2p"], [24.8, 37.1, 2, "59% C 2s, 20% C 2p"], [26.7, 39.1, 2, "69% C 2s, 21% C 2p"], [279.6, 435.4, 14, "99% C 1s", "DFT's"]], "BEB_cross_section_Å²": {"10 eV": 0.563, "12 eV": 1.19, "15 eV": 3.03, "20 eV": 6.89, "30 eV": 12.6, "50 eV": 17.1, "70 eV": 18.0, "100 eV": 17.3, "200 eV": 13.6, "500 eV": 7.88, "1000 eV": 4.76}, "its_peak": {"eV": 71, "Å²": 18.0}, "BEB_rate_coefficient_for_Maxwellian_electrons_m³_per_s": {"kT = 2 eV": 7.1e-16, "kT = 3 eV": 4.6e-15, "kT = 5 eV": 2.7e-14, "kT = 10 eV": 1.3e-13}, "agreement": "Its first level, at 8.15 eV, is 3% above ωB97M-V's vertical ionisation energy. Its peak is 11% above that on Hartree–Fock's levels, and its rate at kT = 3 eV is 9% above theirs."}, "in_ωB97M-V": {"dipole_moment_D": 0.77, "mean_polarisability_Å³": 12.5}, "atoms_in_ωB97X-D3(BJ)_Å": "C 0.000 0.000 0.000; C 0.304 1.146 0.961; C 1.690 1.153 1.523; C 2.737 0.237 1.271; C 3.841 0.645 2.014; C 3.484 1.860 2.762; C 2.190 2.164 2.465; H 0.125 -0.976 0.494; H 0.673 0.024 -0.872; H -1.035 0.062 -0.370; H -0.409 1.134 1.808; H 0.131 2.119 0.464; H 2.687 -0.630 0.613; H 4.815 0.153 2.045; H 4.151 2.406 3.430; H 1.604 3.003 2.846", "notes_on_the_results": {"doubts": ["In ωB97M-V, EtCp⁺ at the neutral's structure is a mixture of spins (⟨S²⟩ is 0.65, against 0.00 for a pure singlet), and no energy is corrected for that."]}, "run_times": ["ωB97X-D3(BJ) relaxations of a neutral species, with its vibrations, and its single points in four functionals and with spin–orbit coupling, and its ions at that structure, its Hartree–Fock orbitals and its dipole in small fields, in PySCF (16 atoms): 939 s on 8 vCPUs (AMD EPYC).", "ωB97X-D3(BJ) single points of a neutral and its cation, with the neutral's Hartree–Fock orbitals and G0W0 levels, in PySCF (16 atoms): 134 s on 4 vCPUs (AMD EPYC)."]}